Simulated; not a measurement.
{"formula": "TeOF2", "space_group": "Pnna", "property": "spin–orbit splittings at the band edges", "method": {"name": "r²SCAN with spin–orbit coupling", "program": "dft", "known_error": "In our tests on 11 semiconductors with no atom heavier than tellurium, r²SCAN's split-off energies were typically 5% under the measured ones (in Carrier and Wei, arXiv:cond-mat/0403409), while its gaps are usually too narrow, and its spin splittings have had only one test against measurement (Sakano et al., arXiv:1205.3005)."}, "notes": ["The bands, and so the gap, were made self-consistent with spin–orbit coupling, with no atom moved.", "The crystal has an inversion, which with time reversal keeps every level twofold, so no band's spins are split.", "The remaining notes are on the crystal's structure and ground state.", "The gap of a halide in r²SCAN+rVV10 is typically 25 to 35% too narrow, by our tests."], "caution": "The crystal's structure or ground state is in some doubt; see the notes after the results.", "structure": {"cell": {"a": 7.319, "b": 4.738, "c": 7.868}, "sites": [["Te", "4c", 0.25, 0, 0.0821], ["O", "4d", 0.1476, 0.25, 0.25], ["F", "8e", -0.0201, 0.2308, 0.9092]], "relaxed_in": "r²SCAN+rVV10", "starting_structure": "a calculated one from the Alexandria database"}, "values": {"r²SCAN_gap_without_the_coupling_eV": 3.57, "r²SCAN_gap_with_the_coupling_eV": 3.49, "valence_top_at": "Γ", "conduction_bottom_at": "Γ", "valence_spin_splitting_meV": 0, "valence_spin_splitting_coefficient_α_eV_Å": 0, "conduction_spin_splitting_meV": 0, "conduction_spin_splitting_coefficient_α_eV_Å": 0}, "ground_state": {"method": "r²SCAN+rVV10", "program": "dft", "energy_above_hull_meV_per_atom": 115, "magnetic_order": "none"}, "notes_on_the_results": {"notes": ["Without the coupling, neither edge is a threefold level that lies clear of the other bands, so no split-off energy is given.", "The remaining notes are on the crystal's structure and ground state.", "The crystal lies 115 meV per atom above another structure of this formula, a measured one (COD 1521091) in space group P2_1."]}, "run_times": {"this_property": ["r²SCAN single point, 2 runs (16 atoms): 12 s (54 k-points) and 16 s (144 k-points) on 4 vCPUs (Intel Xeon).", "r²SCAN single point with band energies (16 atoms, 54 k-points, bands at 68 k-points): 7 s on 16 vCPUs (AMD EPYC).", "r²SCAN single point with band energies (16 atoms, 54 k-points, bands at 4 k-points): 10 s on 4 vCPUs (Intel Xeon).", "r²SCAN+SOC single point with band energies (16 atoms, 54 k-points, with a search for the band edges over many further k-points): 10 s on 16 vCPUs (AMD EPYC).", "Together these used 7.1 vCPU-minutes."]}}